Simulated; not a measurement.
{"film": "amorphous Hf₂Si₂O₅N₂", "guest": "Cs", "charge": "+1", "method": "Plane-wave PAW DFT in our DFT code, at Γ, in fixed periodic cells with one added atom of the guest. Many starts were proposed by a learned potential, and r²SCAN found every structure here, with a cutoff of 330 eV, coarse grids and a held total spin. Energies are single points at those structures, with a free spin and the program's search for lower electronic states, in r²SCAN, r²SCAN+rVV10 and PBEsol at 570 eV, and in HSE06 and DD-PBE0 at 510 eV. (The cutoffs are smooth, and the program's warnings quote their upper ends, 10% higher.) Another method may prefer another site, spin or path than r²SCAN's. DD-PBE0 is PBE0 with 1/ε∞ of exact exchange, here 0.27. A full shell with a wide gap was tested for a magnetic state only in r²SCAN. There is no spin–orbit coupling, and no thermal or zero-point term. A cell's highest filled and lowest empty Kohn–Sham levels are given where they lie at the guest, shifted for its images, which can put them outside the gap.", "cells": "The film is modelled by 6 periodic cells, with no surface, which were chosen from 12 for a low energy, a wide gap and few dangling bonds. First the learned potential PET-MAD-S 1.6 quenched them from the melt at a median rate of about 70 K/ps, with springs to keep hot anions from pairing. r²SCAN, in an earlier build of our DFT code, then aged each by keeping whichever of over 100 local disturbances lowered it, and r²SCAN+rVV10 relaxed it to zero stress. This record uses 2 of them.", "check_against_measurements": "This film and charge haven't been checked. In the method's main check, which it missed, singly charged ions' barriers in SiO₂ and As₂Se₃ were about a quarter too low. Six looser comparisons were from 56% too low to 31% too high, and four disputed or doubtful measurements were missed by factors of 2 to 9.", "known_errors": "Cells' barriers scatter by a median 21% of their mean. A missed chain leaves a barrier too high, and a missed site too low. Searched twice as hard from another seed, 11 barriers under 2.8 eV moved by a mean of 7% (37% at worst). Higher ones are usually too high: 11 moved by a mean of 12% (39% at worst), mostly downwards. The RPA, at r²SCAN's structures, differed from 113 full shells' barriers by a mean of 4%, and VASP's r²SCAN from 14 barriers by 1%. In cells four times as large, 9 barriers at charge +1 moved by a mean of 1.4%, and 3 other saddles weren't found again. Real films have rarer and deeper traps, and other defects, than a few small cells do.", "film_alone": {"atoms_in_a_cell": {"Hf": 20, "N": 20, "O": 50, "Si": 20}, "density_g_per_cm3": 6.31, "r²SCAN_permittivity_at_Γ_as_a_median_of_three_cells": {"static": 11.9, "optical": 3.76}, "gap_at_Γ_eV": {"r²SCAN": 3.48, "r²SCAN+rVV10": 3.44, "PBEsol": 3.03, "HSE06": 4.38, "DD-PBE0": 5.3}}, "definitions": "A cell's barrier is the highest top on the lowest chain of hops found that takes the guest from its lowest site to a site at least 10 Å away, and counts from the lowest site. The search, in r²SCAN, pulled the guest from the low sites in many directions, ran elastic bands between some of them, converged the saddles that mattered, and relaxed to both sides of each. The other methods were run only at the first site and r²SCAN's one or two highest tops, so they can miss their own highest. It's that atom's own barrier, with no field and no other defect. The charge is the whole cell's, and the barrier has no correction for its images. The film's strain energy is that of its atoms as they stand, with the guest taken away, over the untouched film. Its lasting change compares the last site with the first, each emptied and relaxed. Two of the film's atoms count as bonded up to 0.33 Å over their covalent radii's sum, unless both are Si, Ge, B or P and they share two or more N, O or C neighbours. A bond is listed as broken or made only if their distance also changes by over 0.5 Å, and a metal's contacts with metals, Si or Ge aren't listed.", "this_charge's_mean_energy_over_the_stablest_at_mid-gap_eV": {"r²SCAN": 0.0, "HSE06": 0.0}, "methods_spread_percent_of_r²SCAN's": 11, "methods_agree_on_the_cells'_order": true, "by_cell": {"cell 1": {"search": "5 paths that a learned potential proposed, 641 pulls (77 of them drawing together atoms of the film that had lost a bond) and 20 bands met 186 sites and 46 converged saddles, in 31,760 force calls, of which the last 3,761 gained little or nothing.", "r²SCAN": {"lowest_site": {"film's_bonds_changed": {"broken": {"Hf–O": 9, "Hf–N": 3, "Si–O": 1}, "made": {"Hf–O": 8, "Hf–N": 4, "Si–O": 1}}, "neighbours_Å": "O 2.70, O 2.76, O 2.93, O 2.97, O 3.04, O 3.17, O 3.23, O 3.25, N 3.25, O 3.53", "guest's_Bader_charge_e": 0.84, "cell's_moment_μB": 0, "film's_strain_energy_eV": 0.58, "atoms_within_3.6_Å_of_the_guest_xyz": "O -1.65 -0.53 -2.07; O 1.35 -1.06 2.16; O -1.14 -2.45 1.15; O 2.31 1.40 1.24; O 0.41 1.13 -2.79; O -0.85 2.85 1.11; Si -1.12 0.73 -2.94; O -1.54 -0.18 2.84; O 0.32 -2.80 -1.61; N 2.81 -0.79 -1.43; Si 2.57 0.01 2.08; O 0.44 1.69 3.06; Hf -0.35 -1.96 2.91"}, "highest_top": {"distance_from_the_lowest_site_Å": 8.5, "film's_bonds_changed_since_then": {"broken": {"Hf–O": 7, "Hf–N": 5, "Si–N": 1, "Si–O": 2}, "made": {"Hf–O": 8, "Hf–N": 5, "Si–N": 2, "Si–O": 2}}, "neighbours_Å": "O 2.39, O 2.65, Hf 2.80, N 2.82, O 2.87, N 2.91, O 3.01, N 3.21, O 3.31, O 3.50", "guest's_Bader_charge_e": 0.83, "cell's_moment_μB": 0, "lowest_empty_level": {"over_the_film's_valence_edge_eV": 3.02, "share_on_the_guest": 0.04}, "film's_strain_energy_eV": 2.93, "atoms_within_3.6_Å_of_the_guest_xyz": "O -0.17 -2.09 -1.15; O 0.05 -0.92 2.49; Hf 0.30 2.63 -0.93; N -2.42 0.83 1.18; O 2.35 1.56 -0.50; N 0.64 2.51 1.33; O 1.01 1.40 -2.47; N -1.96 -2.41 0.81; Hf -1.96 -0.81 2.48; O 2.82 -0.19 1.72; Si 0.80 -2.23 -2.39; O 2.06 -1.17 -2.43; Si -1.15 -3.21 -0.49; O -3.13 0.32 -1.54; Hf 2.73 1.75 1.38"}, "hops": [{"top_eV": 2.78, "neighbours_at_the_top_Å": "O 2.64, O 2.68, N 2.77, O 2.77, O 2.81, O 2.87, O 2.98, O 3.05, O 3.52", "next_site_eV": 1.14, "neighbours_there_Å": "O 2.71, O 2.73, O 2.82, O 2.96, O 2.97, O 2.98, O 3.01, N 3.17, O 3.56, O 3.57", "guest_moves_Å": 0.2, "film's_largest_move_Å": 2.7, "lesser_sites_passed": 6}, {"top_eV": 4.03, "neighbours_at_the_top_Å": "O 2.48, O 2.63, N 2.75, O 2.90, O 2.96, N 2.97, O 3.10, O 3.40", "next_site_eV": 1.47, "neighbours_there_Å": "O 2.73, O 2.78, O 2.80, O 2.85, O 2.86, O 2.92, O 3.18, O 3.28, N 3.58", "guest_moves_Å": 6.9, "film's_largest_move_Å": 2.9, "lesser_sites_passed": 7}, {"top_eV": 2.74, "neighbours_at_the_top_Å": "O 2.72, O 2.75, O 2.83, O 2.85, O 2.87, O 2.89, O 2.90, O 2.95, N 3.25", "next_site_eV": 1.19, "neighbours_there_Å": "O 2.78, O 2.87, O 2.90, N 2.94, O 2.97, O 3.03, O 3.09, O 3.20, N 3.30", "guest_moves_Å": 1.5, "film's_largest_move_Å": 3.5, "lesser_sites_passed": 8}, {"top_eV": 2.18, "top_is": "the highest point of a pull or a band, as no saddle converged", "neighbours_at_the_top_Å": "O 2.66, O 2.83, O 2.85, O 2.91, O 2.98, O 2.99, N 3.04, N 3.12, O 3.17", "next_site_eV": 1.06, "neighbours_there_Å": "O 2.69, O 2.75, O 2.79, O 2.92, O 2.92, O 2.93, O 3.05, N 3.08, N 3.08, O 3.42", "guest_moves_Å": 0.7, "film's_largest_move_Å": 1.1, "lesser_sites_passed": 2}, {"top_eV": 2.73, "neighbours_at_the_top_Å": "O 2.64, O 2.79, O 2.79, O 2.86, O 2.86, O 3.00, N 3.01, O 3.08, N 3.18, O 3.48", "next_site_eV": 1.13, "neighbours_there_Å": "O 2.67, O 2.76, O 2.79, O 2.80, O 2.89, N 3.01, O 3.01, O 3.03, O 3.17, N 3.39", "guest_moves_Å": 0.3, "film's_largest_move_Å": 1.6, "lesser_sites_passed": 1}, {"top_eV": 4.06, "neighbours_at_the_top_Å": "O 2.39, O 2.65, Hf 2.80, N 2.82, O 2.87, N 2.91, O 3.01, N 3.21, O 3.31, O 3.50", "next_site_eV": 3.11, "neighbours_there_Å": "O 2.55, O 2.66, O 2.86, O 2.90, O 2.92, O 2.92, N 2.98, O 2.98, Hf 3.25, O 3.26, N 3.41", "guest_moves_Å": 4.7, "film's_largest_move_Å": 1.0}], "film's_bonds_changed_at_the_end": {"broken": {"Hf–O": 6, "Hf–N": 4, "Si–N": 1, "Si–O": 2}, "made": {"Hf–O": 8, "Hf–N": 5, "Si–N": 2, "Si–O": 2}}, "lasting_change_in_the_film_eV": 0.58}}, "cell 2": {"search": "5 paths that a learned potential proposed, 369 pulls and 7 bands met 119 sites and 39 converged saddles, in 19,252 force calls, of which the last 9,282 gained little or nothing.", "r²SCAN": {"lowest_site": {"film's_bonds_changed": "none", "neighbours_Å": "O 2.93, O 3.13, O 3.24, O 3.25, N 3.29, N 3.40, O 3.49, N 3.70, Hf 3.92", "guest's_Bader_charge_e": 0.88, "cell's_moment_μB": 0, "film's_strain_energy_eV": 0.21, "atoms_within_3.6_Å_of_the_guest_xyz": "O 2.58 0.98 -1.00; O -0.10 -2.43 1.96; O 0.81 1.51 -2.75; O -0.96 -2.66 -1.60; N -1.77 0.82 -2.65; N -0.41 0.23 3.37; O -2.62 -1.96 1.20"}, "highest_top": {"distance_from_the_lowest_site_Å": 7.3, "film's_bonds_changed_since_then": {"broken": {"Hf–O": 7, "Hf–N": 1}, "made": {"Hf–O": 6}}, "neighbours_Å": "O 2.63, O 2.64, O 2.68, O 2.70, O 2.80, Hf 2.87, O 2.94, O 2.98, Hf 3.02", "guest's_Bader_charge_e": 0.8, "cell's_moment_μB": 0, "film's_strain_energy_eV": 3.7, "atoms_within_3.6_Å_of_the_guest_xyz": "O 0.55 1.69 -1.93; O 0.34 -1.77 -1.93; O 0.17 0.26 2.67; O -1.78 1.90 0.72; O -0.80 -2.12 1.64; Hf -0.03 -2.86 -0.22; O 2.55 0.26 -1.43; O 2.37 1.06 1.47; Hf -0.60 2.90 -0.59; Si -1.01 -0.91 2.76; Si 1.15 1.56 2.40; Hf 1.22 -0.15 -2.96; O 0.47 2.84 1.62; O -1.87 2.01 -1.89; O -2.35 -0.10 2.39; Si -2.94 1.09 1.46"}, "hops": [{"top_eV": 2.2, "neighbours_at_the_top_Å": "O 3.04, O 3.14, O 3.21, O 3.22, N 3.34, N 3.35, O 3.50, N 3.52, O 3.65, N 3.72, Hf 3.88", "next_site_eV": 0.6, "neighbours_there_Å": "O 3.01, O 3.13, O 3.16, O 3.19, N 3.27, O 3.36, O 3.50, N 3.60, N 3.67, N 3.73, Hf 3.88", "guest_moves_Å": 0.2, "film's_largest_move_Å": 2.2, "lesser_sites_passed": 2}, {"top_eV": 5.95, "neighbours_at_the_top_Å": "O 2.61, O 2.68, N 2.71, O 2.75, Si 2.84, O 3.14, O 3.18, N 3.25", "next_site_eV": 4.55, "neighbours_there_Å": "O 2.57, O 2.73, O 2.75, O 2.76, Hf 2.90, N 2.95, O 3.03, O 3.04, O 3.12, N 3.17, N 3.31, O 3.32", "guest_moves_Å": 5.2, "film's_largest_move_Å": 1.7, "lesser_sites_passed": 2}, {"top_eV": 7.22, "neighbours_at_the_top_Å": "O 2.63, O 2.64, O 2.68, O 2.70, O 2.80, Hf 2.87, O 2.94, O 2.98, Hf 3.02", "next_site_eV": 3.69, "neighbours_there_Å": "O 2.72, O 2.73, O 2.73, O 2.82, O 2.85, O 3.13, N 3.13, N 3.23, N 3.26, Hf 3.28, O 3.43, O 3.48", "guest_moves_Å": 4.5, "film's_largest_move_Å": 0.8}, {"top_eV": 4.29, "neighbours_at_the_top_Å": "O 2.69, O 2.78, O 2.86, O 3.01, O 3.07, O 3.18, O 3.22, O 3.26, N 3.32, N 3.40, O 3.46", "next_site_eV": 2.77, "neighbours_there_Å": "O 2.81, O 2.82, O 2.86, O 2.89, O 3.09, O 3.17, O 3.17, O 3.25, O 3.33, O 3.42, O 3.60, N 3.72", "guest_moves_Å": 1.3, "film's_largest_move_Å": 2.9, "lesser_sites_passed": 1}, {"top_eV": 6.35, "neighbours_at_the_top_Å": "O 2.57, O 2.63, O 2.66, O 2.70, N 2.76, Hf 2.86, O 3.29, O 3.41, O 3.61, O 3.63, N 3.74", "next_site_eV": 2.14, "neighbours_there_Å": "O 2.62, O 2.86, O 2.90, O 3.11, O 3.18, O 3.20, N 3.25, N 3.35, N 3.55", "guest_moves_Å": 5.0, "film's_largest_move_Å": 0.8}], "film's_bonds_changed_at_the_end": {"broken": {"Hf–N": 1, "Hf–O": 8}, "made": {"Hf–O": 10, "Hf–N": 1}}, "lasting_change_in_the_film_eV": 1.38}}}, "run_times": ["further relaxations at one charge, in r²SCAN at the searches' cutoff, in our DFT code, 2 runs (111 atoms): 68 to 77 s each on one H100.", "a stretch of the search for hops, in r²SCAN at the searches' cutoff, in our DFT code, 6 runs (111 atoms): 414 to 2,544 s each on one H100.", "searches for saddles and their ends with a learned potential, and not DFT, 4 runs (111 atoms): 373 to 589 s each on one shared H100.", "saddles from proposed paths, in r²SCAN at the searches' cutoff, in our DFT code, 2 runs (111 atoms): 149 to 150 s each on one H100.", "bands that could complete a lower chain, in r²SCAN at the searches' cutoff, in our DFT code (111 atoms): 59 s on one H100.", "single points in r²SCAN, with the search for lower states, in our DFT code, 8 runs (110 to 111 atoms): 197 to 935 s each on 8 vCPUs (AMD EPYC 9755).", "single points in r²SCAN, then r²SCAN+rVV10, then PBEsol, with the search for lower states, in our DFT code, 5 runs (111 atoms): 175 to 216 s each on 8 vCPUs (AMD EPYC 9755).", "single points in HSE06, then DD-PBE0, with the search for lower states, in our DFT code, 5 runs (111 atoms): 17 to 31 s each on one H100.", "relaxations of the film with the guest taken out, in r²SCAN at the searches' cutoff, in our DFT code, 2 runs (110 atoms): 496 to 895 s each on 4 vCPUs (AMD EPYC 9755)."]}